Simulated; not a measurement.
{"formula": "Fe3Ta2Se8", "space_group": "Pbam", "property": "band gap", "method": {"name": "HSE06, without phonons or spin–orbit coupling", "program": "dft", "known_error": "In our tests on 44 magnetic insulators of 3d metals, HSE06 missed the measured gap, mostly an edge of absorption, by 0.7 eV on average, and was usually too wide."}, "notes": ["The least direct gap is taken within one spin.", "HSE06's band edges were sought on its k-mesh, at points where the ground state's bands lie at or near their edges, and where its own levels pointed to a narrower gap. So a place that symmetry doesn't fix is usually taken from those bands, and is only rough.", "HSE06 can open a false gap in a magnetic chalcogenide, pnictide or intermetallic compound of V, Cr, Fe, Co or Ni that is really a metal, or make a real gap far too wide: in one of our tests three times the measured one.", "HSE06 with spin–orbit coupling isn't set up here for magnets.", "Spin–orbit coupling, which is left out, may change this gap.", "Coordinates of k are in the reciprocal axes of the conventional cell.", "The remaining notes are on the crystal's structure and ground state.", "Without a U, r²SCAN can turn an insulating sulfide or selenide with moments into a metal, as r²SCAN did GaV₄S₈ in our tests, though most such metals had no gap in HSE06 either.", "r²SCAN can give a metal moments that are too large, or that the real one lacks, and can choose the wrong order."], "caution": "Some of these results are doubtful; see the notes after them.", "values": {"band_gap_eV": 0.29, "gap_type": "between opposite spins", "valence_top_at": "zone-boundary point k = (0, 0, 0.5)", "conduction_bottom_at": "near k = (0, 0, 0.23)", "least_direct_gap_eV": 0.8, "least_direct_gap_at": "Γ", "band_gap_with_spin_orbit_eV": null}, "structure": {"cell": {"a": 10.949, "b": 15.223, "c": 3.44}, "sites": [["Fe", "2a", 0, 0, 0], ["Fe", "4g", 0.1448, 0.2766, 0], ["Ta", "4h", 0.1965, 0.8738, 0.5], ["Se", "4g", 0.0203, 0.8441, 0], ["Se", "4g", 0.217, 1.0013, 0], ["Se", "4h", 0.068, 0.3725, 0.5], ["Se", "4h", 0.2328, 0.7083, 0.5]], "relaxed_in": "r²SCAN", "starting_structure": "a guess, made by putting other elements into another crystal's structure, and relaxing or resizing it with learned potentials"}, "ground_state": {"method": "r²SCAN", "program": "dft", "energy_above_hull_meV_per_atom": 57, "band_gap_eV": 0.0, "band_gap_with_spin_orbit_eV": 0.0, "magnetic_order": "ferromagnetic"}, "notes_on_the_results": {"notes": ["The valence top is in the minority spin, and the conduction bottom in the other.", "HSE06's state is the lower of two that were found with the d or f orbitals filled differently, by 1 meV per atom."]}, "run_times": {"this_property": ["HSE06 single point with band energies, 3 runs (26 atoms, 24 k-points, spin-polarised): from 1.8 min (bands at 9 k-points) to 6.7 min (bands at 7 k-points) on 32 vCPUs, summing to 14 min.", "PBEsol+U single point, 7 runs (26 atoms, 6 k-points, spin-polarised): 16 to 29 s each on 4 vCPUs (AMD EPYC), summing to 2.3 min.", "PBEsol+U search for the lowest filling of the orbitals (26 atoms, 6 k-points, spin-polarised, light settings): 9.8 min on 4 vCPUs (Intel Xeon).", "Together these used 8.1 vCPU-hours."]}}